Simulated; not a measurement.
{"material": "amorphous SiO₂/largely crystalline HfO₂ with an oxide layer of 75% Gd and 25% In", "family": "dipole layers between amorphous silica and largely crystalline hafnia", "design": {"dopant": "Gd", "codopant": "In", "share": 25}, "added_cations_1e14_per_cm2": {"Gd": 5.44, "In": 1.81}, "method": "Learned potentials made this structure. NEP89 quenched the two films, and PET-MAD relaxed them, and then, with every mass set to 25 u, melted the middle of the stack at 5000 K, held it at 3200 K for 4.5 ps, cooled it to 1400 K in 9 ps and then to 100 K, and relaxed it. r²SCAN in VASP at 420 eV (PAW, Γ point, dipole correction) then relaxed it for up to 12 steps, towards 0.12 eV/Å. Atoms tagged 0 stayed where the potentials put them, and those tagged 2 moved as one body. A threshold shift is the vacuum step of a blank, which is the same stack with a layer of HfO₂, less this stack's. The learned potential is poor for open 4f shells, so it melted Y in place of Gd, and only the DFT relaxation tells the two apart. There Gd is trivalent, with its 4f electrons held in the core, so their levels are left out of the gap. Our DFT code has no PAW file of Eu, Gd or Yb with 4f in the core, so VASP calculated these cells. The undoped ones are our DFT code's.", "check_against_measurements": "This method missed its check: for six elements, differences between mean shifts were 0.32 V off, where 0.25 was allowed and predicting no change gives 0.44. That supports a large change's direction, and not its size. The other quantities are unchecked. Measured with Gd alone, in other stacks: about −0.35 V from a cap of unknown dose, though +0.11 V without the gate's silicon overlayer (Caraveo-Frescas et al., Applied Physics Letters, 2012). No measured shift was compared for In.", "limits": "There is no silicon channel, gate metal or fixed charge, and the layer was put at the interface by hand. The potentials have no explicit long-range electrostatics. PET-MAD's energies favour large dipoles more than r²SCAN's do, so it probably exaggerates differences between layers. The slab's free faces can set its gap. The melt's height is fixed by an assumed volume for each oxide, which the added thickness mostly repeats.", "note": "This is one small glass. Its step scatters from glass to glass by 0.6 to 1.2 V, depending on the layer, so only the mean of many is a prediction. A state's shares are of its weight inside VASP's PAW spheres, and another division would give other shares.", "zero_of_the_shifts": "The blank only adds HfO₂ to HfO₂, which should shift nothing, yet its vacuum step lies 0.26 ± 0.05 V from that of the stack with no layer, for an unknown cause. So the zero of these shifts is unsure by about that much, and those from the blank were mostly more negative than the measured ones.", "threshold_shift_of_all_cells_V": {"mean": -0.324, "standard_error": 0.075, "cells": 127, "mean_from_the_stack_with_no_layer": -0.064}, "r2SCAN": {"vacuum_step_hafnia_less_silica_eV": -0.224, "slab_gap_eV": 3.765, "highest_filled_state_shares": {"Si": 0.0, "O": 0.94, "Hf": 0.06, "Gd": 0.0, "In": 0.0}, "lowest_empty_state_shares": {"Si": 0.04, "O": 0.2, "Hf": 0.0, "Gd": 0.6, "In": 0.15}, "threshold_shift_V": -1.402, "largest_force_left_eV_per_angstrom": 0.183, "dopants": {"Gd": {"effective_coordination_number": 5.47, "oxygen_bond_angstrom": 2.317, "share_of_its_oxygens_on_Si": 0.76, "share_of_its_oxygens_on_Hf": 0.32}, "In": {"effective_coordination_number": 4.49, "oxygen_bond_angstrom": 2.089, "share_of_its_oxygens_on_Si": 0.7, "share_of_its_oxygens_on_Hf": 0.4}}, "Si_O_Si_bridges": 36, "oxygens_on_one_Si": 24, "O_O_bonds": 0}, "structure_from_the_learned_potentials": {"cell_angstrom": [10.5, 10.5, 29.0], "elements": "Si Si O O Si O O Si O Si Si Si O O O O Si Si O O O O Si O O O O O Si O Si O O O O O Si O Si O Si O O O O O O O O O Si O Si Si Si Si O Si O O O O O Si Si O O O O O O Si O O O O O O Hf O O O O O Hf O O Hf O Hf O O Hf O O O Hf Hf O Hf Hf O O Hf O O O O Hf Hf O Hf Hf Hf O O O O Hf O O O O O O O Hf O Hf Hf O O Hf O O O O Hf Hf Hf O Hf O O O Gd O O O O In Gd Gd Gd O In O O Gd Gd O O O O", "tags": "10011110111001011101001010100101101010011100011111101000111000010011101011221221211222222111112112122221121222212121111222111111212221212121112211111111111111111111", "positions_angstrom": [[8.236, 9.773, 16.699], [10.06, 7.42, 6.425], [2.42, 7.739, 7.564], [3.783, 8.018, 9.825], [7.227, 0.243, 12.713], [0.429, 3.261, 9.605], [6.443, 5.449, 10.498], [6.4, 3.985, 6.972], [4.062, 1.779, 12.388], [2.983, 0.621, 11.999], [0.186, 8.839, 17.983], [7.18, 6.887, 6.119], [9.618, 8.591, 7.477], [4.823, 2.833, 14.833], [2.889, 2.609, 8.488], [0.764, 9.447, 10.046], [9.675, 2.821, 10.555], [7.282, 4.25, 9.791], [6.654, 5.325, 6.029], [8.71, 4.17, 10.514], [2.307, 5.9, 5.768], [6.117, 7.909, 5.388], [4.979, 5.224, 11.25], [0.992, 3.598, 6.962], [4.082, 4.457, 10.127], [8.722, 7.001, 5.559], [0.743, 7.225, 11.897], [6.251, 1.048, 8.535], [8.091, 9.01, 7.842], [4.628, 6.715, 11.764], [3.432, 8.661, 8.414], [2.135, 1.051, 10.66], [0.569, 8.421, 16.456], [0.709, 1.144, 8.409], [6.495, 2.894, 10.269], [4.889, 4.062, 7.541], [9.886, 6.847, 12.707], [2.571, 5.163, 8.242], [4.986, 8.916, 6.013], [2.193, 7.113, 15.118], [1.586, 0.173, 9.394], [10.181, 7.432, 14.235], [0.806, 8.001, 5.521], [0.138, 6.085, 7.186], [6.625, 2.439, 6.39], [5.072, 4.229, 12.557], [8.705, 1.617, 9.835], [8.802, 10.351, 12.583], [9.802, 2.452, 12.11], [8.669, 7.622, 11.916], [5.222, 8.925, 14.27], [2.778, 10.134, 8.406], [0.614, 7.095, 15.502], [1.266, 2.675, 8.296], [3.678, 4.028, 8.608], [6.469, 0.862, 6.911], [6.321, 9.328, 13.05], [4.174, 3.081, 13.338], [7.774, 4.872, 15.314], [7.447, 4.266, 8.171], [7.717, 10.283, 6.854], [4.834, 8.659, 7.62], [3.55, 8.438, 5.327], [7.075, 1.418, 9.897], [1.484, 5.181, 7.016], [7.299, 7.582, 7.604], [1.946, 0.226, 13.215], [7.862, 9.274, 9.437], [6.654, 0.384, 11.118], [5.354, 0.035, 5.986], [7.032, 1.578, 13.558], [2.321, 7.546, 5.949], [10.425, 7.552, 18.904], [8.324, 0.498, 15.656], [3.663, 4.506, 23.622], [6.108, 8.0, 23.67], [10.45, 1.8, 19.046], [6.428, 6.248, 21.858], [7.545, 1.0, 22.138], [4.987, 4.504, 19.684], [3.707, 6.245, 21.662], [5.099, 10.239, 15.174], [0.897, 3.264, 16.741], [8.962, 9.748, 21.661], [7.546, 4.499, 22.144], [8.916, 8.001, 23.619], [3.662, 1.001, 23.613], [2.297, 7.997, 22.14], [6.103, 0.996, 23.663], [1.401, 1.371, 17.839], [2.655, 3.439, 13.82], [8.09, 3.093, 17.679], [6.624, 9.685, 19.473], [3.24, 1.238, 16.572], [8.91, 1.002, 23.614], [3.724, 8.664, 13.756], [3.974, 6.383, 19.659], [10.21, 6.248, 23.247], [10.184, 4.639, 18.886], [2.297, 4.499, 22.144], [4.962, 9.746, 23.241], [6.427, 2.75, 21.856], [1.182, 9.749, 21.86], [2.854, 3.105, 15.78], [7.643, 1.021, 19.999], [6.107, 4.495, 23.673], [2.714, 6.496, 18.101], [8.956, 2.753, 21.662], [4.959, 6.247, 23.249], [2.293, 1.0, 22.142], [3.706, 2.756, 21.663], [1.61, 4.773, 18.187], [7.548, 7.998, 22.143], [4.194, 2.407, 19.502], [1.178, 6.248, 21.853], [5.007, 0.452, 19.429], [9.458, 2.98, 14.883], [7.711, 7.946, 19.969], [6.436, 4.453, 18.297], [8.914, 4.506, 23.619], [3.71, 9.746, 21.657], [1.176, 2.749, 21.852], [2.625, 1.001, 19.815], [5.44, 6.05, 17.444], [5.492, 2.717, 17.864], [2.409, 4.857, 20.033], [9.368, 4.182, 16.474], [3.163, 4.881, 16.394], [10.209, 9.748, 23.249], [8.822, 2.615, 19.544], [0.858, 7.996, 23.669], [0.853, 1.0, 23.671], [4.959, 2.749, 23.248], [2.601, 7.954, 20.122], [0.857, 4.496, 23.67], [7.72, 4.473, 19.991], [3.666, 7.999, 23.612], [3.396, 9.548, 19.238], [10.208, 2.749, 23.246], [9.006, 6.32, 19.503], [3.588, 8.77, 17.17], [3.77, 6.883, 16.397], [6.433, 9.747, 21.85], [8.956, 6.25, 21.661], [9.491, 5.329, 12.917], [10.095, 1.052, 14.172], [2.713, 3.009, 18.29], [5.48, 7.52, 15.097], [1.413, 9.821, 18.398], [3.904, 9.861, 11.489], [9.459, 9.174, 10.893], [5.679, 8.66, 10.808], [2.707, 7.953, 11.911], [2.635, 9.928, 15.433], [5.069, 8.27, 19.476], [7.137, 6.691, 16.072], [6.836, 10.09, 17.526], [8.192, 8.368, 15.966], [8.218, 3.782, 13.31], [6.153, 1.408, 16.004], [9.348, 9.761, 17.906], [0.196, 5.781, 16.362], [0.823, 0.667, 15.934], [8.073, 5.812, 17.779]]}, "structure_after_r2SCAN": {"cell_angstrom": [10.5, 10.5, 29.0], "elements": "Si Si O O Si O O Si O Si Si Si O O O O Si Si O O O O Si O O O O O Si O Si O O O O O Si O Si O Si O O O O O O O O O Si O Si Si Si Si O Si O O O O O Si Si O O O O O O Si O O O O O O Hf O O O O O Hf O O Hf O Hf O O Hf O O O Hf Hf O Hf Hf O O Hf O O O O Hf Hf O Hf Hf Hf O O O O Hf O O O O O O O Hf O Hf Hf O O Hf O O O O Hf Hf Hf O Hf O O O Gd O O O O In Gd Gd Gd O In O O Gd Gd O O O O", "tags": "10011110111001011101001010100101101010011100011111101000111000010011101011221221211222222111112112122221121222212121111222111111212221212121112211111111111111111111", "positions_angstrom": [[8.602, 9.829, 16.456], [10.06, 7.42, 6.425], [2.42, 7.739, 7.564], [3.795, 7.983, 9.807], [7.458, 0.266, 12.566], [0.442, 3.343, 9.544], [6.447, 5.529, 10.413], [6.4, 3.985, 6.972], [4.229, 1.776, 12.22], [3.131, 0.628, 11.863], [0.558, 8.891, 17.693], [7.18, 6.887, 6.119], [9.618, 8.591, 7.477], [5.05, 2.803, 14.652], [2.889, 2.609, 8.488], [0.798, 9.474, 10.016], [9.694, 2.872, 10.457], [7.291, 4.301, 9.78], [6.654, 5.325, 6.029], [8.714, 4.225, 10.524], [2.307, 5.9, 5.768], [6.117, 7.909, 5.388], [5.011, 5.263, 11.205], [0.992, 3.598, 6.962], [4.096, 4.481, 10.111], [8.722, 7.001, 5.559], [0.699, 7.376, 11.656], [6.251, 1.048, 8.535], [8.091, 9.01, 7.842], [4.664, 6.726, 11.77], [3.432, 8.661, 8.414], [2.214, 1.094, 10.592], [0.981, 8.468, 16.163], [0.709, 1.144, 8.409], [6.489, 2.953, 10.248], [4.889, 4.062, 7.541], [9.999, 6.758, 12.581], [2.571, 5.163, 8.242], [4.986, 8.916, 6.013], [2.422, 7.072, 14.667], [1.601, 0.188, 9.382], [10.341, 7.431, 14.054], [0.806, 8.001, 5.521], [0.138, 6.085, 7.186], [6.625, 2.439, 6.39], [5.185, 4.246, 12.472], [8.7, 1.756, 9.676], [9.002, 10.305, 12.395], [9.9, 2.436, 11.968], [8.639, 7.392, 11.899], [5.502, 9.048, 14.168], [2.778, 10.134, 8.406], [0.894, 7.12, 15.224], [1.266, 2.675, 8.296], [3.678, 4.028, 8.608], [6.469, 0.862, 6.911], [6.544, 9.378, 12.91], [4.322, 3.048, 13.205], [8.019, 4.97, 15.08], [7.447, 4.266, 8.171], [7.717, 10.283, 6.854], [4.834, 8.659, 7.62], [3.55, 8.438, 5.327], [7.096, 1.495, 9.85], [1.484, 5.181, 7.016], [7.299, 7.582, 7.604], [2.109, 0.181, 13.064], [7.894, 9.209, 9.441], [6.775, 0.434, 11.039], [5.354, 0.035, 5.986], [7.293, 1.622, 13.394], [2.321, 7.546, 5.949], [10.75, 7.585, 18.576], [8.688, 0.514, 15.378], [3.966, 4.652, 23.272], [6.412, 8.146, 23.32], [10.704, 1.89, 18.871], [6.731, 6.394, 21.508], [7.848, 1.147, 21.788], [5.248, 4.617, 19.395], [4.01, 6.391, 21.312], [5.456, 10.353, 15.075], [1.152, 3.36, 16.508], [9.265, 9.894, 21.311], [7.849, 4.646, 21.794], [9.219, 8.147, 23.269], [3.965, 1.147, 23.263], [2.6, 8.144, 21.79], [6.406, 1.142, 23.313], [1.627, 1.479, 17.65], [2.808, 3.334, 13.733], [8.306, 3.183, 17.38], [6.904, 9.825, 19.205], [3.497, 1.27, 16.553], [9.213, 1.149, 23.264], [3.993, 8.801, 13.696], [4.226, 6.522, 19.296], [10.513, 6.394, 22.897], [10.394, 4.703, 18.564], [2.6, 4.646, 21.794], [5.265, 9.892, 22.892], [6.73, 2.897, 21.506], [1.485, 9.895, 21.51], [3.199, 3.131, 15.702], [7.916, 1.176, 19.675], [6.41, 4.642, 23.324], [2.95, 6.582, 17.741], [9.259, 2.9, 21.312], [5.262, 6.393, 22.9], [2.596, 1.146, 21.792], [4.01, 2.902, 21.313], [1.823, 4.908, 17.898], [7.851, 8.144, 21.793], [4.46, 2.539, 19.178], [1.481, 6.394, 21.503], [5.307, 0.606, 19.086], [9.626, 3.025, 14.707], [8.027, 8.08, 19.622], [6.667, 4.589, 18.016], [9.217, 4.652, 23.27], [4.013, 9.892, 21.307], [1.48, 2.895, 21.502], [2.908, 1.139, 19.526], [5.656, 6.197, 17.225], [5.705, 2.894, 17.53], [2.669, 5.025, 19.704], [9.638, 4.261, 16.237], [3.496, 4.967, 16.073], [10.512, 9.894, 22.899], [9.088, 2.766, 19.24], [1.162, 8.142, 23.32], [1.156, 1.146, 23.321], [5.262, 2.895, 22.898], [2.911, 8.083, 19.769], [1.16, 4.642, 23.32], [7.983, 4.623, 19.673], [3.969, 8.145, 23.262], [3.726, 9.689, 18.929], [10.511, 2.895, 22.896], [9.259, 6.452, 19.196], [3.895, 8.774, 16.909], [4.02, 6.937, 16.048], [6.736, 9.893, 21.5], [9.259, 6.397, 21.311], [9.958, 5.195, 12.789], [10.385, 1.128, 13.924], [2.954, 3.172, 18.016], [5.769, 7.583, 14.869], [1.76, 9.906, 18.099], [4.029, 9.866, 11.358], [9.567, 8.916, 10.864], [5.784, 8.629, 10.717], [2.774, 7.988, 11.983], [2.874, 10.034, 15.328], [5.376, 8.424, 19.186], [7.416, 6.796, 15.826], [7.224, 10.193, 17.28], [8.555, 8.408, 15.769], [8.363, 3.862, 13.142], [6.612, 1.543, 15.806], [9.751, 9.846, 17.613], [0.488, 5.85, 16.144], [1.084, 0.803, 15.76], [8.32, 5.908, 17.501]]}, "run_times": ["melt and quench of 2 cells with the learned potential PET-MAD, 64 runs (164 atoms): 2,525 to 8,018 s each on 4 vCPUs (AMD EPYC, Intel Xeon).", "r²SCAN relaxation in VASP, 128 runs (164 atoms): 1,011 to 12,956 s each on 16 vCPUs (AMD EPYC, Intel Xeon).", "HSE06 single point in VASP, 4 runs (164 atoms): 1,352 to 2,880 s each on 16 vCPUs (AMD EPYC)."]}